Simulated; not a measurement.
{"formula": "Sr4Zr4O11", "space_group": "P1", "property": "phonon spectrum", "method": {"name": "harmonic phonons by finite displacements in r²SCAN", "program": "The DFT code for the forces and phonopy 4.13 for the interpolation, with our own scripts for the force constants and sums", "known_error": "In our tests of r²SCAN on insulators without moments, the highest optical frequency at Γ, without any longitudinal shift, was typically 1.3% from the measured one (91 crystals) and the entropy at 298 K 1.2% (62), with nine in ten within about 6 and 4%, but one soft polar mode was 30% too low."}, "notes": ["The force constants are from frozen waves at 8 distinct wavevectors, on a superlattice that is at least 11 Å across.", "The LO–TO splitting is from Born charges and ε∞ found by perturbation theory with r²SCAN.", "The optical frequencies at Γ are without the shift of the longitudinal modes.", "The sums over the modes are given whether or not the crystal survives to each temperature, and leave out anharmonicity and thermal expansion.", "An instability between the calculated wavevectors could be missed, as could a weak one to a uniform strain.", "The Debye temperature is that of a Debye spectrum with the same mean frequency, and can lie far from the usual one, which rests on the sound waves.", "The dispersion's lines are in the reciprocal axes of the conventional cell, and run from Γ up to the wave that doubles the primitive cell. A point with * is interpolated, which is least sure for the lowest branches, and can make a real mode imaginary. At ζ = 0 the longitudinal modes have their shift for that direction.", "Wavevectors q are in the reciprocal axes of the conventional cell."], "structure": {"cell": {"a": 5.814, "b": 5.828, "c": 8.22, "alpha": 89.85, "beta": 89.99, "gamma": 90.02}, "sites": [["Sr", "1a", 0, 0, 0], ["Sr", "1a", 0.0069, 0.0442, 0.499], ["Sr", "1a", 0.5013, 0.5521, 0.4999], ["Sr", "1a", 0.5124, 0.4985, 0.0065], ["Zr", "1a", 0.0032, 0.5232, 0.7533], ["Zr", "1a", 0.0079, 0.5227, 0.2521], ["Zr", "1a", 0.5043, 0.0225, 0.7543], ["Zr", "1a", 0.5052, 0.0242, 0.253], ["O", "1a", 0.0782, 0.5422, 0.0039], ["O", "1a", 0.2235, 0.8064, 0.2934], ["O", "1a", 0.2296, 0.7948, 0.7117], ["O", "1a", 0.2938, 0.31, 0.289], ["O", "1a", 0.4327, 0.0345, 0.0045], ["O", "1a", 0.5735, 0.014, 0.5061], ["O", "1a", 0.7272, 0.7453, 0.7972], ["O", "1a", 0.7224, 0.7385, 0.2227], ["O", "1a", 0.7749, 0.2488, 0.7937], ["O", "1a", 0.7926, 0.2374, 0.2154], ["O", "1a", 0.9391, 0.5, 0.5057]], "relaxed_in": "r²SCAN", "starting_structure": "a calculated one from the Open Quantum Materials Database"}, "values": {"has_imaginary_modes": false, "highest_frequency_cm-1": 782, "optical_frequencies_at_gamma_cm-1": [75, 85, 94, 97, 102, 110, 115, 120, 123, 126, 128, 130, 136, 140, 142, 148, 157, 168, 185, 192, 195, 204, 207, 216, 224, 232, 240, 249, 250, 260, 266, 299, 304, 305, 316, 317, 323, 349, 356, 379, 399, 417, 433, 452, 467, 481, 486, 490, 503, 544, 550, 712, 714, 781], "highest_longitudinal_frequency_at_gamma_cm-1": 782, "frequencies_at_zone_boundary_cm-1": {"q = (0, 0, 1/2)": [59, 68, 70, 73, 86, 100, 102, 103, 111, 115, 116, 121, 123, 129, 138, 145, 152, 156, 161, 162, 174, 183, 198, 200, 217, 221, 225, 230, 232, 240, 246, 250, 260, 282, 290, 296, 307, 313, 317, 340, 362, 384, 389, 405, 418, 433, 467, 483, 485, 500, 508, 528, 546, 694, 703, 719, 777], "q = (0, 1/2, 1/2)": [62, 76, 79, 82, 87, 89, 92, 95, 106, 108, 112, 113, 142, 147, 154, 160, 169, 174, 177, 192, 201, 207, 209, 214, 217, 234, 237, 244, 250, 251, 255, 262, 273, 280, 287, 291, 305, 325, 343, 351, 354, 360, 380, 399, 406, 417, 490, 510, 511, 516, 521, 522, 525, 672, 723, 747, 748], "q = (1/2, 0, 0)": [65, 74, 83, 86, 89, 91, 95, 99, 101, 105, 116, 122, 128, 131, 133, 148, 152, 162, 166, 172, 175, 185, 197, 199, 211, 221, 231, 239, 246, 250, 258, 277, 283, 291, 300, 306, 311, 314, 316, 337, 344, 350, 400, 416, 428, 433, 471, 476, 488, 513, 517, 528, 533, 655, 713, 755, 756], "q = (1/2, 1/2, 0)": [67, 69, 72, 78, 92, 94, 103, 105, 108, 111, 119, 123, 127, 133, 134, 140, 143, 152, 168, 172, 180, 188, 193, 200, 207, 216, 229, 239, 245, 251, 261, 264, 271, 284, 290, 302, 316, 328, 342, 349, 351, 371, 388, 430, 434, 438, 447, 469, 476, 479, 480, 494, 549, 624, 714, 752, 758], "q = (1/2, 0, 1/2)": [69, 77, 79, 81, 84, 89, 95, 98, 101, 103, 107, 110, 125, 134, 144, 154, 156, 165, 174, 182, 193, 198, 210, 214, 218, 224, 227, 234, 248, 257, 269, 273, 275, 282, 292, 296, 307, 318, 325, 328, 347, 356, 403, 406, 424, 435, 481, 511, 512, 514, 516, 518, 522, 669, 726, 746, 750], "q = (0, 1/2, 0)": [71, 85, 86, 87, 89, 92, 95, 98, 102, 103, 119, 123, 130, 139, 142, 160, 163, 166, 169, 172, 180, 188, 198, 216, 225, 228, 233, 241, 255, 264, 266, 268, 273, 281, 285, 290, 308, 322, 336, 341, 345, 368, 390, 400, 404, 425, 472, 475, 494, 521, 522, 528, 532, 658, 709, 753, 756], "q = (1/2, 1/2, 1/2)": [76, 85, 87, 88, 89, 92, 97, 99, 102, 105, 109, 113, 127, 139, 141, 146, 161, 164, 170, 178, 185, 190, 190, 209, 219, 232, 237, 240, 246, 257, 266, 270, 283, 297, 305, 309, 313, 316, 324, 335, 341, 350, 412, 420, 424, 440, 456, 475, 478, 481, 520, 522, 532, 631, 735, 740, 746]}, "dispersion_cm-1": {"(ζ, 0, 0)": {"ζ = 0": [0, 0, 0, 76, 86, 94, 97, 103, 110, 115, 120, 123, 127, 129, 132, 136, 140, 144, 150, 160, 168, 188, 193, 199, 205, 213, 221, 232, 240, 249, 250, 255, 265, 285, 302, 304, 308, 317, 321, 349, 355, 379, 398, 407, 418, 433, 453, 467, 483, 487, 490, 544, 550, 639, 714, 723, 782], "ζ = 1/4*": [47, 52, 73, 88, 92, 96, 99, 100, 103, 108, 115, 117, 125, 132, 134, 142, 146, 148, 154, 157, 174, 182, 194, 200, 215, 225, 230, 232, 241, 248, 255, 266, 280, 290, 299, 304, 309, 312, 323, 338, 344, 366, 399, 412, 425, 432, 462, 474, 486, 493, 501, 538, 547, 648, 716, 726, 777], "ζ = 1/2": [65, 74, 83, 86, 89, 91, 95, 99, 101, 105, 116, 122, 128, 131, 133, 148, 152, 162, 166, 172, 175, 185, 197, 199, 211, 221, 231, 239, 246, 250, 258, 277, 283, 291, 300, 306, 311, 314, 316, 337, 344, 350, 400, 416, 428, 433, 471, 476, 488, 513, 517, 528, 533, 655, 713, 755, 756]}, "(0, ζ, 0)": {"ζ = 0": [0, 0, 0, 75, 85, 94, 98, 106, 110, 115, 120, 123, 128, 129, 136, 140, 140, 148, 149, 157, 168, 186, 192, 200, 206, 213, 220, 226, 237, 245, 250, 259, 266, 299, 304, 305, 315, 317, 322, 347, 356, 371, 379, 399, 418, 434, 453, 471, 481, 489, 503, 544, 550, 641, 714, 721, 781], "ζ = 1/4*": [49, 54, 69, 83, 94, 97, 100, 104, 107, 111, 114, 122, 128, 133, 140, 143, 145, 152, 165, 170, 177, 187, 195, 202, 216, 222, 226, 240, 244, 256, 260, 264, 272, 288, 291, 298, 313, 319, 334, 338, 357, 367, 380, 398, 416, 428, 462, 482, 488, 493, 508, 539, 547, 650, 714, 725, 777], "ζ = 1/2": [71, 85, 86, 87, 89, 92, 95, 98, 102, 103, 119, 123, 130, 139, 142, 160, 163, 166, 169, 172, 180, 188, 198, 216, 225, 228, 233, 241, 255, 264, 266, 268, 273, 281, 285, 290, 308, 322, 336, 341, 345, 368, 390, 400, 404, 425, 472, 475, 494, 521, 522, 528, 532, 658, 709, 753, 756]}, "(0, 0, ζ)": {"ζ = 0": [0, 0, 0, 76, 86, 94, 98, 102, 113, 119, 123, 123, 126, 129, 131, 138, 140, 146, 149, 157, 168, 185, 195, 199, 207, 215, 224, 231, 239, 248, 249, 259, 266, 285, 300, 305, 310, 316, 322, 342, 356, 378, 389, 404, 417, 441, 452, 467, 481, 486, 503, 544, 550, 676, 712, 714, 781], "ζ = 1/4*": [37, 40, 70, 74, 88, 92, 96, 102, 108, 114, 117, 121, 126, 135, 139, 142, 146, 152, 161, 165, 169, 178, 193, 200, 207, 215, 223, 232, 238, 246, 248, 257, 262, 286, 295, 304, 308, 312, 319, 341, 359, 381, 390, 404, 418, 438, 464, 477, 483, 486, 502, 541, 547, 683, 711, 715, 779], "ζ = 1/2": [59, 68, 70, 73, 86, 100, 102, 103, 111, 115, 116, 121, 123, 129, 138, 145, 152, 156, 161, 162, 174, 183, 198, 200, 217, 221, 225, 230, 232, 240, 246, 250, 260, 282, 290, 296, 307, 313, 317, 340, 362, 384, 389, 405, 418, 433, 467, 483, 485, 500, 508, 528, 546, 694, 703, 719, 777]}}, "density_of_states": {"bin_width_cm-1": 40, "percent_of_modes": [0, 5, 16, 10, 10, 9, 9, 9, 6, 3, 5, 2, 7, 3, 0, 0, 1, 1, 3, 1]}, "mean_frequency_cm-1": 285, "mean_frequency_by_element_cm-1": {"Sr": 123, "Zr": 222, "O": 366}, "debye_temperature_of_the_mean_frequency_K": 546, "widest_gap_cm-1": 70, "branch_groups": [{"branches": 53, "range_cm-1": [0, 551], "kinetic_energy_percent": {"O": 55, "Sr": 23, "Zr": 22}}, {"branches": 4, "range_cm-1": [621, 782], "kinetic_energy_percent": {"O": 97}}], "zero_point_energy_meV_per_atom": 53.0, "vibrational_free_energy_meV_per_atom": {"50 K": 53, "100 K": 50, "200 K": 38, "298 K": 17, "600 K": -86, "1000 K": -280}, "vibrational_entropy_J_per_K_mol_atoms": {"50 K": 1.9, "100 K": 6.9, "200 K": 16.7, "298 K": 24.4, "600 K": 40.2, "1000 K": 52.5}, "isochoric_heat_capacity_J_per_K_mol_atoms": {"50 K": 4.3, "100 K": 10.6, "200 K": 17.6, "298 K": 20.8, "600 K": 23.7, "1000 K": 24.5}, "isochoric_specific_heat_at_298_K_J_per_g_K": 0.443, "mean_on_site_force_constant_N_per_m": {"Sr": 97, "Zr": 325, "O": 157}, "rms_displacement_along_one_axis_at_298_K_Å": {"Sr": 0.092, "Zr": 0.062, "O": 0.097}, "rms_displacement_along_one_axis_at_0_K_Å": {"Sr": 0.043, "Zr": 0.033, "O": 0.062}, "rms_displacement_by_axis_at_298_K_Å": {"Sr": {"a": 0.087, "b": 0.097, "c": 0.091}, "Zr": {"a": 0.062, "b": 0.063, "c": 0.06}, "O": {"a": 0.094, "b": 0.102, "c": 0.095}}}, "ground_state": {"method": "r²SCAN", "program": "dft", "energy_above_hull_meV_per_atom": 58, "magnetic_order": "none"}, "notes_on_the_results": {"notes": ["The zone's boundary is listed only where a wave doubles the cell. The softest mode there has 55% of its kinetic energy on Sr, 25% on Zr and 20% on O. O moves furthest.", "The remaining notes are on the crystal's structure and ground state.", "At its size, the gap in r²SCAN is typically 20 to 40% too narrow, by our tests, and can be under half the real one."]}, "run_times": {"this_property": ["r²SCAN single point, 514 runs: from 15 s (19 atoms, 192 k-points) to 2.8 min (38 atoms, 96 k-points) on 16 vCPUs, summing to 9.9 h.", "r²SCAN DFPT permittivity and Born charges with their ground state (19 atoms, 150 k-points, further k-points of its own for the field's response): 3.8 min on 16 vCPUs (Intel Xeon).", "phonopy, phonon spectrum and thermal properties from given force constants (19 atoms): 27 s on 4 vCPUs (Intel Xeon).", "phonopy, phonon density of states from given force constants (19 atoms): 12 s on 4 vCPUs (Intel Xeon).", "phonopy, phonon dispersion from given force constants (19 atoms): 3 s on 4 vCPUs (Intel Xeon).", "Together these used 159 vCPU-hours."]}}